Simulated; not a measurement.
{"formula": "Hf3NiRhAuAl3", "space_group": "P-6", "property": "plasma frequency and Fermi velocity", "method": {"name": "r²SCAN", "program": "The DFT code and BoltzTraP2 26.3.1", "known_error": "In our tests on 28 metals, its plasma frequencies missed the measured ones by 13% in the median and were mostly too high, most of all in the magnets Fe and FeSn, at 1.7 and 2.6 times the measured."}, "notes": ["BoltzTraP2 interpolated the bands from 406 irreducible k-points. The sums over the Fermi surface are at 300 K, without spin–orbit coupling. The plasma frequency is Drude's, unscreened. All electrons are taken to have one mean free path λ, which isn't calculated. Correlations that make electrons heavier are left out."], "caution": "Some of these results are doubtful; see the notes after them.", "values": {"plasma_frequency_eV": 3.17, "rms_fermi_velocity_1e5_m_per_s": 5.46, "resistivity_times_mean_free_path_1e-16_ohm_m2": 27.5, "lowest_plasma_frequency_eV": 0.75, "highest_plasma_frequency_eV": 5.38, "resistivity_times_mean_free_path_along_best_axis_1e-16_ohm_m2": 9.6, "resistivity_times_mean_free_path_along_worst_axis_1e-16_ohm_m2": 391}, "structure": {"cell": {"a": 7.097, "c": 3.472}, "sites": [["Hf", "3j", 0.017, 0.4037, 0], ["Ni", "1a", 0, 0, 0], ["Rh", "1d", "1/3", "2/3", 0.5], ["Au", "1f", "2/3", "1/3", 0.5], ["Al", "3k", 0.246, 0.2424, 0.5]], "relaxed_in": "r²SCAN", "starting_structure": "a calculated one from the Open Quantum Materials Database"}, "ground_state": {"method": "r²SCAN", "program": "dft", "energy_above_hull_meV_per_atom": 1, "magnetic_order": "none"}, "notes_on_the_results": {"notes": ["The plasma frequency is 0.75 eV in the ab plane and 5.38 along c, with a root mean square of 3.17. On their own k-mesh, these sums have 0.22 states per eV and atom at the Fermi level.", "The resistivity times λ is 391 × 10⁻¹⁶ Ω m² in the ab plane and 9.60 along c, with a harmonic mean of 27.5.", "Its free electrons move almost only along one direction. Such a metal often opens a gap by a Peierls distortion, which needs a larger cell or less symmetry than the relaxation allows."]}, "run_times": {"this_property": ["r²SCAN single point with band energies (9 atoms, 396 k-points, bands at 63 k-points): 29 s on 4 vCPUs (AMD EPYC).", "r²SCAN single point with band energies, 4 runs (9 atoms, 396 k-points): from 13 s (bands at 180 k-points) to 26 s (bands at 320 k-points) on 16 vCPUs (AMD EPYC), summing to 89 s.", "BoltzTraP2, band interpolation and Boltzmann transport, 3 runs (9 atoms, 6 bands): from 3 s (63 irreducible k-points) to 4 s (406 irreducible k-points) on 4 vCPUs (Intel Xeon), summing to 10 s.", "Together these used 26 vCPU-minutes."]}}